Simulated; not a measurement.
{"formula": "RbSmS4", "space_group": "P4/nbm", "property": "refractive index and optical absorption", "method": {"name": "r²SCAN+rVV10 by independent particles, moved to HSE06's gap, without excitons, local fields, phonons or spin–orbit coupling", "program": "our DFT code", "known_error": "We have no test with 4f electrons held in the core, and in our tests on 54 other crystals with direct gaps over 1.2 eV, it missed the refractive index measured below the gap by 3% on average."}, "notes": ["Local fields, which are strong in a molecule or a molecular ion, would lower the index most along its bonds, and can halve the birefringence. The 4f electrons of Sm are held in the core, so every transition from or to them is missing, and the real crystal can absorb light below these onsets.", "The onsets share the error of HSE06's gap. In our tests on six semiconductors with 4f electrons in the core, HSE06's gap was narrower than the measured one, mostly an edge of absorption, by 0.35 eV on average and by up to 0.6.", "The remaining notes are on the crystal's structure and ground state.", "Sm is calculated as trivalent, with its 4f electrons held in the core, so their moment and levels are left out. Its PAW file is pslibrary's, regenerated with an added f projector that was set by agreement with VASP.", "Sm's empty 4f level may really lie below the conduction band, and narrow the gap.", "The gap in r²SCAN+rVV10 is typically 20 to 30% too narrow, by our tests."], "values": {"refractive_index_at_long_wavelengths": 2.32, "electronic_permittivity": 5.37, "refractive_index_at_589_nm": 2.44, "refractive_index_at_589_nm_by_polarisation": {"across c": 2.55, "along c": 2.19}, "birefringence_at_long_wavelengths": 0.308, "birefringence_at_589_nm": 0.363, "abbe_number": null, "onset_of_direct_absorption_at_1_per_μm_eV": 3.19, "onset_above_band_gap_eV": 1.16, "onset_of_direct_absorption_at_10_per_μm_eV": 3.7, "direct_absorption_at_589_nm_per_μm": 0, "efficiency_of_an_ideal_solar_cell_0.5_μm_thick_by_direct_absorption_percent": 2.7}, "structure": {"origin_choice": 2, "cell": {"a": 6.001, "c": 8.212}, "sites": [["Rb", "2a", 0.25, 0.25, 0], ["Sm", "2b", 0.25, 0.25, 0.5], ["S", "8m", 0.1261, 0.8739, 0.298]], "relaxed_in": "r²SCAN+rVV10", "starting_structure": "a calculated one from the Alexandria database"}, "ground_state": {"method": "r²SCAN+rVV10", "program": "our DFT code", "energy_above_hull_meV_per_atom": 1, "magnetic_order_without_4f_moments": "none"}, "notes_on_the_results": {"notes": ["Every transition is moved up by 0.64 eV, which makes the least direct gap 2.42 eV, as in HSE06. The band gap in HSE06 is 2.03 eV, and without phonons nothing is absorbed between the two.", "The transition across r²SCAN+rVV10's least direct gap, at Γ, is forbidden or nearly so: its Kane energy 2|p|²/m is under 0.01 eV. The first transition at that point whose mean Kane energy is 1 eV or more lies 2.08 eV higher.", "Direct absorption that is under 1 per μm, but can still matter in a thick piece, begins at the least direct gap of 2.42 eV.", "The polarisations' onsets lie close together: their spread, from where one reaches 1 per μm to where all do, is 0.03 eV.", "Up to 9 eV, the mean ε₂, smoothed by 0.1 eV, has peaks of 8.7 at 5.9 eV and 7.2 at 8.3 eV.", "The mean index rises by 0.1073 from 656 to 486 nm, for an Abbe number of 13.4, which doesn't count, since the crystal absorbs at or near those wavelengths.", "Sunlight (AM1.5G) offers 14.0 mA/cm² above the band gap of 2.03 eV, of which a film 500 nm thick on a mirror, with no reflection at its front, absorbs 1.8 by direct transitions. With only the radiative loss of a perfect absorber with that gap, a film's efficiency would be 2.7%. With so indirect a gap a real film also absorbs with a phonon's help, as silicon does, and could be far more efficient."]}, "run_times": {"this_property": ["Our DFT code, HSE06 single point with band energies (12 atoms, 64 k-points, bands at 1 k-point): 1.7 min on 16 vCPUs (Intel Xeon).", "Our DFT code, r²SCAN+rVV10 single point with independent-particle optics (12 atoms, 64 k-points, 109 bands, k·p interpolation between the k-points): 67 s on 4 vCPUs (Intel Xeon).", "Our DFT code, r²SCAN+rVV10 single point with independent-particle optics (12 atoms, 64 k-points, 1 k-point for the optics, 32 empty bands): 26 s on 4 vCPUs (Intel Xeon).", "Together these used 34 vCPU-minutes."]}}